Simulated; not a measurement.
{"material": "Im-3m V(100) on Cmcm ZrSi₂(021)", "family": "joints between two conductors", "design": {"substrate": "ZrSi2", "film": "V", "fit": 1}, "method": "One abrupt interface between two stoichiometric slabs in vacuum, at 0 K, with the film strained to the substrate. Indices are on the axes of each space group's standard setting. Each crystal was relaxed beforehand in r²SCAN+rVV10 in VASP. The learned potential PET-MAD ranked its faces and endings, and with D3 chose the arrangement, and but for magnetic metals and some other magnets set the film's thinning and inner displacements and each slab's far face, which DFT holds as they are. r²SCAN+rVV10 in our DFT code (PAW, 480 eV, dipole correction) relaxed up to 6 Å on each side of the interface, and the same atoms of each slab alone, for up to three pairs of endings. The values are those of the pair with the highest work of separation less the cost of its two cuts, which is the potential's less what the bare slabs gain in DFT.", "check_against_measurements": {"summary": "The works were compared with published values for 30 pairs. The 6 pairs of solid elements, whose values rest on estimated surface energies, were 0.27 J/m² off (root mean square), but the 24 of a metal on a carbide, nitride or boride, mostly measured as liquid drops and then raised by 28% (the median by which the solid metals' calculated surface energies exceed their liquids' measured surface tensions), were 1.3 J/m² too high on average, and their differences hardly beat predicting none (1.15 against 1.26 J/m²). The work functions of 41 faces, nearly all of elements, were 0.31 eV off, and 0.11 eV too low on average. Works between other compounds, and the distance, are unchecked. About a fifth of the library was added after this comparison: most of its magnets, ordered alloys and semimetals, every crystal of over 24 atoms, and those with Pr, Nd or a noble gas.", "properties": {"work of separation": {"bar": "missed, with an error in a change of 1.18 J/m², against a bar of 0.45 and 1.44 for predicting no change", "least_change_taken_as_resolved": "1.45 J/m²"}, "contact potential": {"bar": "missed, with an error in a change of 0.41 eV, against a bar of 0.30 and 0.82 for predicting no change", "least_change_taken_as_resolved": "0.45 eV"}}}, "warnings": ["V is taken to have no magnetic order, and so has no spin here, whether or not r²SCAN would give it a moment.", "Nothing tests how far the two crystals would react in time, or whether this interface could be grown. Other faces, endings or oxygen contents can give very different values."], "substrate": {"formula": "ZrSi2", "space_group": "Cmcm", "lattice_lengths_A": [3.682, 14.811, 3.664], "face": "(021)", "cells_in_the_ending": 1, "outer_planes_before_relaxing": "Si, Si at 0.3 Å, Zr₂ at 1.2 Å, Si at 2.0 Å", "on_the_relaxed_bare_face": "each element's outermost atom lies at a depth of 0.0 Å for Si and 1.1 Å for Zr", "bare_work_function_eV": 4.89}, "film": {"formula": "V", "space_group": "Im-3m", "lattice_lengths_A": [2.979, 2.979, 2.979], "face": "(100)", "cells_in_the_ending": 1, "outer_planes_before_relaxing": "V, V at 1.5 Å, V at 3.0 Å", "note": "The lattice lengths are the unstrained crystal's, and the bare levels the strained film's.", "bare_work_function_eV": 3.76}, "fit": "10 cells of V(100) on 3 of ZrSi₂(021), with [01-1] along [1-12], in 91.3 Å² and 152 atoms; the film is strained by +3.1% and −0.2% in the plane and −1.3% along its normal", "values": {"work_of_separation_J_per_m2": 4.02, "shortest_distance_across_A": 2.31, "contact_potential_eV": -1.13}, "standard_errors": {}, "definitions": {"work_of_separation_J_per_m2": "The energy to part the interface into two relaxed slabs, with the film still strained.", "shortest_distance_across_A": "The shortest distance between an atom of the substrate and one of the film.", "contact_potential_eV": "The film's work function less the substrate's, on the bare faces that join."}, "search": ["the learned potential PET-MAD, with D3's dispersion, relaxed 32 placings, and has a work of separation of 4.52 J/m² for this one", "ZrSi₂ ends, before relaxing and in one cell of its face, in Si, Si at 0.3 Å, Zr₂ at 1.2 Å, Si at 2.0 Å"], "other_endings": [], "bonding": "shortest distance across 2.31 Å (V–Si, the film's atom first); contacts within 1.17 times their covalent radii and 0.7 Å of both atoms' shortest: V–Si 34.0 per nm² at 2.31–3.05 Å, V–Zr 6.6 per nm² at 2.77–3.76 Å", "structure": {"cell_A": [[-1.841, 8.262, 0.0], [-11.046, 0.0, 0.0], [0.0, 0.0, 38.4]], "symbols": "Si Si Zr Zr Si Si Si Si Zr Zr Si Si Si Si Zr Zr Si Si Si Si Zr Zr Si Si Si Si Zr Zr Si Si Si Si Zr Zr Si Si Si Si Zr Zr Si Si Si Si Zr Zr Si Si Si Si Zr Zr Si Si Si Si Zr Zr Si Si Si Si Zr Zr Si Si Si Si Zr Zr Si Si V V V V V V V V V V V V V V V V V V V V V V V V V V V V V V V V V V V V V V V V V V V V V V V V V V V V V V V V V V V V V V V V V V V V V V V V V V V V V V V V", "substrate_atoms": 72, "positions_from_the_learned_potential_A": [[-5.52, 4.93, 7.42], [-5.52, 1.08, 7.89], [-3.68, 6.7, 8.49], [-3.68, 3.14, 8.65], [-3.68, 0.39, 9.36], [-5.52, 5.12, 9.74], [-5.52, 2.92, 10.67], [-3.68, 7.77, 11.09], [-3.68, 5.05, 11.76], [-3.68, 1.44, 12.02], [-5.52, 6.97, 12.69], [-5.52, 3.53, 13.03], [-5.52, 1.34, 13.99], [-3.68, 6.16, 14.33], [-3.73, 3.43, 15.03], [-5.55, 8.1, 15.29], [-5.54, 5.37, 16.02], [-5.55, 1.93, 16.45], [-3.73, 8.19, 17.27], [-3.72, 4.56, 17.62], [-3.63, 1.89, 18.52], [-5.36, 6.58, 18.56], [-6.08, 4.01, 19.55], [-7.28, 8.25, 19.72], [-1.84, 4.93, 7.42], [-1.84, 1.08, 7.89], [-11.04, 6.7, 8.49], [-11.05, 3.14, 8.65], [-11.04, 0.39, 9.36], [-1.84, 5.12, 9.74], [-1.84, 2.92, 10.67], [-11.05, 7.77, 11.09], [-11.05, 5.05, 11.76], [-11.05, 1.44, 12.02], [-1.84, 6.97, 12.69], [-1.84, 3.53, 13.03], [-1.84, 1.34, 13.99], [-11.05, 6.16, 14.33], [-11.03, 3.41, 14.99], [-1.84, 8.09, 15.26], [-1.86, 5.33, 15.86], [-1.91, 2.03, 16.31], [-10.97, 7.99, 17.27], [-11.09, 4.57, 17.52], [-11.03, 1.75, 18.04], [-1.94, 6.54, 18.22], [-1.78, 4.19, 19.29], [-1.46, 0.33, 19.69], [-9.2, 4.93, 7.42], [-9.2, 1.08, 7.89], [-7.36, 6.7, 8.49], [-7.36, 3.14, 8.65], [-7.36, 0.39, 9.36], [-9.2, 5.12, 9.74], [-9.21, 2.92, 10.67], [-7.36, 7.77, 11.09], [-7.36, 5.05, 11.76], [-7.37, 1.44, 12.02], [-9.21, 6.97, 12.69], [-9.21, 3.53, 13.03], [-9.21, 1.34, 13.99], [-7.36, 6.16, 14.33], [-7.34, 3.42, 15.01], [-9.17, 8.07, 15.29], [-9.19, 5.34, 16.0], [-9.11, 1.9, 16.32], [-7.35, 8.0, 17.34], [-7.32, 4.54, 17.59], [-7.45, 1.7, 18.52], [-9.15, 6.35, 18.6], [-10.3, 3.6, 19.69], [-11.23, 7.83, 19.69], [-3.61, 2.48, 30.98], [-5.73, 2.07, 29.68], [-3.61, 2.49, 28.19], [-4.07, 4.56, 26.69], [-3.61, 2.5, 25.25], [-4.05, 4.52, 23.7], [-3.62, 2.43, 22.21], [-3.93, 4.45, 20.54], [-10.43, 3.31, 30.98], [-1.5, 2.9, 29.68], [-10.43, 3.32, 28.19], [-10.89, 5.38, 26.69], [-10.44, 3.31, 25.26], [-10.9, 5.37, 23.75], [-10.43, 3.35, 22.31], [-11.04, 5.58, 20.82], [-1.04, 0.83, 30.98], [-3.15, 0.42, 29.68], [-1.04, 0.84, 28.19], [-1.5, 2.9, 26.69], [-1.04, 0.83, 25.27], [-1.52, 2.85, 23.74], [-1.08, 0.71, 22.35], [-1.4, 2.54, 20.85], [-4.54, 6.61, 30.98], [-6.65, 6.2, 29.68], [-4.53, 6.62, 28.19], [-3.15, 0.43, 26.69], [-4.53, 6.59, 25.26], [-3.19, 0.39, 23.82], [-4.61, 6.47, 22.26], [-3.37, 0.22, 21.09], [-7.85, 1.65, 30.98], [-9.97, 1.25, 29.68], [-7.85, 1.66, 28.19], [-8.31, 3.73, 26.69], [-7.86, 1.67, 25.28], [-8.31, 3.73, 23.77], [-7.85, 1.75, 22.3], [-8.22, 3.82, 20.84], [-11.35, 7.44, 30.98], [-2.42, 7.03, 29.68], [-11.35, 7.45, 28.19], [-9.96, 1.25, 26.69], [-11.36, 7.43, 25.27], [-9.98, 1.25, 23.79], [-11.41, 7.46, 22.34], [-10.02, 1.47, 20.95], [-1.96, 4.96, 30.98], [-4.07, 4.55, 29.68], [-1.96, 4.97, 28.19], [-2.42, 7.04, 26.69], [-1.96, 4.95, 25.23], [-2.44, 6.98, 23.75], [-1.95, 4.83, 22.22], [-2.49, 6.7, 20.95], [-5.27, 0.0, 30.98], [-9.23, 7.86, 29.68], [-5.27, 0.01, 28.19], [-5.73, 2.08, 26.69], [-5.27, 0.01, 25.3], [-5.73, 2.11, 23.78], [-7.18, 8.25, 22.41], [-5.68, 2.07, 20.94], [-8.77, 5.79, 30.98], [-10.89, 5.38, 29.68], [-8.77, 5.79, 28.19], [-9.23, 7.86, 26.69], [-8.77, 5.78, 25.27], [-9.25, 7.88, 23.82], [-8.83, 5.81, 22.27], [-9.3, 8.0, 21.08], [-6.19, 4.13, 30.98], [-8.31, 3.72, 29.68], [-6.19, 4.14, 28.19], [-6.65, 6.21, 26.69], [-6.18, 4.14, 25.24], [-6.66, 6.16, 23.78], [-6.16, 4.12, 22.24], [-6.84, 6.11, 20.91]], "relaxed_positions_A": [[-5.52, 4.93, 7.42], [-5.52, 1.08, 7.89], [-3.68, 6.7, 8.49], [-3.68, 3.14, 8.65], [-3.68, 0.39, 9.36], [-5.52, 5.12, 9.74], [-5.52, 2.92, 10.67], [-3.68, 7.77, 11.09], [-3.68, 5.05, 11.76], [-3.68, 1.44, 12.02], [-5.52, 6.97, 12.69], [-5.52, 3.53, 13.03], [-5.52, 1.34, 13.99], [-3.68, 6.16, 14.33], [-3.71, 3.42, 15.03], [-5.55, 8.1, 15.29], [-5.53, 5.36, 16.02], [-5.53, 1.92, 16.43], [-3.73, 8.16, 17.3], [-3.7, 4.55, 17.66], [-3.64, 1.88, 18.54], [-5.41, 6.55, 18.57], [-6.12, 3.99, 19.57], [-7.27, 8.26, 19.75], [-1.84, 4.93, 7.42], [-1.84, 1.08, 7.89], [-11.04, 6.7, 8.49], [-11.05, 3.14, 8.65], [-11.04, 0.39, 9.36], [-1.84, 5.12, 9.74], [-1.84, 2.92, 10.67], [-11.05, 7.77, 11.09], [-11.05, 5.05, 11.76], [-11.05, 1.44, 12.02], [-1.84, 6.97, 12.69], [-1.84, 3.53, 13.03], [-1.84, 1.34, 13.99], [-11.05, 6.16, 14.33], [-11.03, 3.41, 15.0], [-1.84, 8.09, 15.26], [-1.87, 5.32, 15.87], [-1.89, 2.0, 16.32], [-10.98, 7.98, 17.29], [-11.1, 4.54, 17.55], [-11.01, 1.73, 18.09], [-1.94, 6.52, 18.25], [-1.82, 4.21, 19.4], [-1.46, 0.34, 19.7], [-9.2, 4.93, 7.42], [-9.2, 1.08, 7.89], [-7.36, 6.7, 8.49], [-7.36, 3.14, 8.65], [-7.36, 0.39, 9.36], [-9.2, 5.12, 9.74], [-9.21, 2.92, 10.67], [-7.36, 7.77, 11.09], [-7.36, 5.05, 11.76], [-7.37, 1.44, 12.02], [-9.21, 6.97, 12.69], [-9.21, 3.53, 13.03], [-9.21, 1.34, 13.99], [-7.36, 6.16, 14.33], [-7.34, 3.42, 15.02], [-9.18, 8.08, 15.29], [-9.21, 5.33, 16.01], [-9.11, 1.89, 16.32], [-7.35, 8.01, 17.35], [-7.34, 4.54, 17.6], [-7.4, 1.7, 18.53], [-9.16, 6.38, 18.61], [-10.29, 3.64, 19.7], [-11.23, 7.86, 19.72], [-3.63, 2.46, 31.02], [-5.75, 2.05, 29.72], [-3.63, 2.46, 28.24], [-4.09, 4.53, 26.73], [-3.63, 2.49, 25.28], [-4.07, 4.54, 23.73], [-3.6, 2.41, 22.27], [-4.0, 4.5, 20.61], [-10.44, 3.28, 31.02], [-1.51, 2.87, 29.72], [-10.44, 3.29, 28.24], [-10.9, 5.36, 26.73], [-10.46, 3.29, 25.3], [-10.92, 5.36, 23.78], [-10.43, 3.36, 22.36], [-11.06, 5.59, 20.9], [-1.05, 0.8, 31.02], [-3.17, 0.4, 29.72], [-1.05, 0.81, 28.24], [-1.51, 2.88, 26.73], [-1.06, 0.82, 25.31], [-1.54, 2.85, 23.77], [-1.08, 0.71, 22.39], [-1.37, 2.54, 20.93], [-4.55, 6.59, 31.02], [-6.67, 6.18, 29.72], [-4.55, 6.6, 28.24], [-3.17, 0.4, 26.73], [-4.54, 6.59, 25.29], [-3.19, 0.39, 23.85], [-4.6, 6.45, 22.33], [-3.34, 0.17, 21.13], [-7.86, 1.63, 31.02], [-9.98, 1.22, 29.72], [-7.86, 1.64, 28.24], [-8.32, 3.71, 26.73], [-7.87, 1.64, 25.33], [-8.33, 3.71, 23.82], [-7.84, 1.75, 22.39], [-8.24, 3.83, 20.93], [-11.36, 7.41, 31.02], [-2.43, 7.0, 29.72], [-11.36, 7.42, 28.24], [-9.98, 1.23, 26.73], [-11.37, 7.42, 25.31], [-10.0, 1.25, 23.84], [-11.43, 7.48, 22.37], [-10.01, 1.5, 21.0], [-1.97, 4.94, 31.02], [-4.09, 4.53, 29.72], [-1.97, 4.94, 28.24], [-2.43, 7.01, 26.73], [-1.98, 4.94, 25.26], [-2.45, 6.98, 23.8], [-1.98, 4.83, 22.25], [-2.46, 6.69, 20.96], [-5.29, -0.02, 31.02], [-9.24, 7.83, 29.72], [-5.29, -0.01, 28.24], [-5.75, 2.05, 26.73], [-5.27, -0.01, 25.33], [-5.73, 2.1, 23.82], [-7.19, 8.25, 22.44], [-5.63, 2.09, 21.02], [-8.78, 5.76, 31.02], [-10.9, 5.35, 29.72], [-8.78, 5.77, 28.24], [-9.24, 7.84, 26.73], [-8.77, 5.76, 25.31], [-9.26, 7.86, 23.86], [-8.86, 5.82, 22.37], [-9.3, 8.0, 21.15], [-6.21, 4.11, 31.02], [-8.32, 3.7, 29.72], [-6.21, 4.12, 28.24], [-6.67, 6.18, 26.73], [-6.2, 4.13, 25.27], [-6.68, 6.15, 23.84], [-6.18, 4.13, 22.29], [-6.92, 6.12, 20.98]], "largest_force_eV_per_A": 0.037}, "run_times": ["structure search with the learned potential PET-MAD and D3 (152 atoms): 229 s on 16 vCPUs (AMD EPYC).", "r²SCAN+rVV10 relaxation of a slab in our DFT code, 3 runs (72 to 152 atoms): 63 to 464 s each on 16 vCPUs (AMD EPYC).", "r²SCAN+rVV10 single point of a slab in our DFT code, 3 runs (72 to 152 atoms): 45 to 395 s each on 16 vCPUs (AMD EPYC)."]}